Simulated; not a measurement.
{"formula": "InAs", "crystal": "InAs", "space_group": "F-43m", "property": "how much a point defect lowers the lattice thermal conductivity", "of": {"defect": "Br on As's site", "site": "4c (0.25, 0.25, 0.25)", "charge": 2, "unpaired_electrons": 0, "guest's_distance_from_that_site_in_r²SCAN_Å": 0.0, "masses_amu": {"Br": 79.9, "As": 74.9}, "1e20_per_cm3_as_percent_of_the_atoms": 0.29}, "series": ["Defects on As's site in InAs, at a charge of +2, as scatterers of heat", "Br on As's site in InAs, at each charge, as a scatterer of heat", "Br on As's site in different crystals, at a charge of +2, as a scatterer of heat"], "method": {"programs": "VASP 6.6.1 for the forces, phono3py 4.13 for three-phonon scattering and the Boltzmann equation, FourPhonon 1.3 for four-phonon scattering, and our own scripts for the sum over the three lowest branches, isotope scattering (by Tamura's formula), relaxations, force constants and T-matrix", "steps": ["The defect's spin and starting structure were taken from a separate search of ours in VASP, among several structures. By that search's energies in r²SCAN+rVV10, set against HSE06's band edges, this is its stable charge for Fermi levels from 0 to 0.42 eV above the valence-band top, in a gap of 0.43 eV.", "It was relaxed in r²SCAN in supercells of 64 and 216 sites, and from r²SCAN's structure in HSE06 and in PBEsol in 64, each at that method's own lattice constants, in a uniform background charge. Since one k-point can distort a defect in the small supercell, r²SCAN relaxed it there with 4 symmetric ones, and the force that one alone then leaves was taken out of the other two methods' relaxations. Its distances and stretching constants are given for the large supercell in r²SCAN, and for the small one in the other two.", "In each of those, force constants were calculated for the guest and its first neighbours, and for any far-moved or spin-bearing atoms and their neighbours, by moves of ±0.02 Å, with symmetry used for equivalent atoms. In r²SCAN's small supercell that was done for the nearest 17 atoms, out to about the second neighbours, and every method takes the outer ones' part from there. HSE06 and PBEsol take the change from the small supercell to the large one from r²SCAN. Further out, to about 12 Å, the change in the force constants comes from the defect's strain and the pure crystal's third-order constants.", "Each phonon's rate of scattering is the T-matrix's, which holds to all orders for one defect in an endless crystal (after Mingo and others, 2010). It's averaged over the defect's orientations, multiplied by the concentration, and added to the phonon's other rates. A rate that is given for a frequency is a weighted mean over the phonons within about 12% of it, each scaled to it as the fourth power (or within about 20% and as the square, for the pure crystal's). So near a sharp resonance it can be far from the rate at that very frequency. Mass and bonds interfere, so their separate parts don't add up to the whole. A resonance here is a frequency at which one scattering channel's phase shift rises through an odd multiple of π/2, where that channel scatters as strongly as it can. It may be sharp or very broad, and is counted only if the shift goes on by at least 0.1π before it falls back. The shifts are found with the crystal's spectrum smoothed over about 0.2% of its highest frequency, so a resonance that needs a sharper feature of that spectrum, such as a flat band's edge, isn't counted. In 200 tests on coarser grids of frequencies and wavevectors, 96% gave the same result within 3%. In the others the lowest resonance moved by up to 60%, or was found on only one grid.", "The pure crystal was relaxed in each method, at 0 K and with no thermal expansion. HSE06's was relaxed in r²SCAN with the hybrid's change in the forces and stress added, as found in a supercell of 64 atoms.", "Its harmonic force constants come from moving each atom by ±0.02 Å, in r²SCAN in a supercell of 216 atoms. HSE06's and PBEsol's are those, plus the method's own difference from r²SCAN in 64 atoms. Each supercell has one k-point, away from Γ, and a cutoff of 420 eV. The host's In has its d shell in the PAW core. The dipoles' long-range part has VASP's Born charges in PBEsol, and the electronic permittivity in HSE06 from our DFT code. It's multiplied by 1.01 in HSE06 and 0.86 in PBEsol, as fitted to their distant force constants.", "Its third- and fourth-order constants were fitted to the forces in small, randomly shaken supercells, in r²SCAN and in PBEsol. HSE06 has no fit of its own. It takes r²SCAN's, with the third order multiplied by 1.03, the ratio of the two methods' cubic forces in one shaken supercell.", "The conductivity is the lattice's alone, with three-phonon, four-phonon and natural isotope scattering, and is a mean over directions unless one is named. Relaxation times were summed over a mesh of 29,791 wavevectors, except in the three lowest branches, which our own script summed over 6,000 distinct ones that crowd towards Γ. There the three- and four-phonon rates are interpolated, with the three-phonon ones near Γ calculated on meshes two and four times as fine. For longer waves than were calculated, both are taken to fall as the square of the frequency. What the full solution of the Boltzmann equation adds to the relaxation times' result was taken from a mesh of 9,261 wavevectors, and the tunnelling between branches was added."], "known_error": "This method missed our pass mark against measurements at 300 K. For 11 impurities that give few free carriers, r²SCAN's added thermal resistivity is typically off by a factor of 1.6, either way, where the mark was 1.5. The worst three are off by 2.5 to 3, and the conductivity itself typically by 22%. Of 21 pairs of their samples that differ clearly, 15 are in the right order. A twelfth impurity gave no result. It's much worse for dopants that give free carriers. For five in Si, 3C-SiC and GaN, the measured added resistivity is typically four times r²SCAN's, and can be far more, probably because the carriers' own scattering is left out. So these values aren't those of a crystal with that many free carriers. The change in the force constants is cut off beyond the nearest atoms, in every method alike. Against r²SCAN's own forces for a frozen sound wave, on ten dopants, that put the bonds' part of the scattering off by about 10% in the middle of the acoustic band, and by a typical factor of 1.5 (2.7 at worst) at the lowest frequencies tested, either way. Against published calculations of 12 defects, r²SCAN's added resistivity is within 40% for nine. For three shallow dopants it's about two to four times smaller than theirs, which we haven't explained."}, "results": {"r²SCAN": {"mean_conductivity_at_300_K_without_free_carriers_W_per_m_K": {"pure": 25.3, "1e17 per cm³": 25.3, "1e18 per cm³": 24.9, "1e19 per cm³": 22.2, "1e20 per cm³": 13.8, "1e21 per cm³": 6.45}, "defects_per_cm3_that_lower_it_by": {"a tenth": 7.7e+18, "half": 1.3e+20}, "with_1e20_defects_per_cm3": {"fall_at_300_K_percent": 45, "added_thermal_resistivity_at_300_K_m_K_per_kW": 33, "conductivity_at_300_K_with_part_of_the_scattering_W_per_m_K": {"the change of mass alone": 25.3, "the change of the bonds alone": 13.9}, "other_conductivities_W_per_m_K": {"at 200 K": {"pure": 42.9, "with_defects": 19.3}, "at 400 K": {"pure": 17.5, "with_defects": 10.8}, "at 600 K": {"pure": 10.3, "with_defects": 7.41}, "with boundaries that limit free paths to 20 nm, at 300 K": {"pure": 3.37, "with_defects": 2.6}, "with boundaries that limit free paths to 100 nm, at 300 K": {"pure": 7.73, "with_defects": 4.77}, "with boundaries that limit free paths to 1000 nm, at 300 K": {"pure": 16.4, "with_defects": 8.36}}, "below_which_half_of_the_heat_is_carried_by_relaxation_times_at_300_K": {"frequency_THz": {"pure": 1.1}, "free_path_nm": {"pure": 420}}, "mean_scattering_rates_of_phonons_at_300_K_per_ns": {"0.5 THz": {"by_the_defects": 0.17, "by_their_mass_alone": 0.00012, "by_their_bonds_alone": 0.17, "in_the_pure_crystal": 2.8}, "1 THz": {"by_the_defects": 6.6, "by_their_mass_alone": 0.0032, "by_their_bonds_alone": 6.6, "in_the_pure_crystal": 5.0}, "1.5 THz": {"by_the_defects": 39, "by_their_mass_alone": 0.049, "by_their_bonds_alone": 39, "in_the_pure_crystal": 29}, "2 THz": {"by_the_defects": 32, "by_their_mass_alone": 0.035, "by_their_bonds_alone": 32, "in_the_pure_crystal": 100}}}, "lowest_resonance": {"frequency_THz": 2.5}, "the_guest's_neighbours": [{"to": "4 In", "distance_Å": 3.0, "stretching_constant_eV_per_Å2": 0.3}], "As's_neighbours_in_the_pure_crystal": [{"to": "4 In", "distance_Å": 2.65, "stretching_constant_eV_per_Å2": 5.2}], "principal_stiffnesses_against_moving_that_atom_alone_eV_per_Å2": {"Br": [2.0, 2.0, 2.0], "As in the pure crystal": [9.4, 9.4, 9.4]}}, "HSE06": {"mean_conductivity_at_300_K_without_free_carriers_W_per_m_K": {"pure": 28.4, "1e17 per cm³": 28.4, "1e18 per cm³": 27.9, "1e19 per cm³": 24.4, "1e20 per cm³": 14.8, "1e21 per cm³": 6.83}, "defects_per_cm3_that_lower_it_by": {"a tenth": 6.5e+18, "half": 1.1e+20}, "with_1e20_defects_per_cm3": {"fall_at_300_K_percent": 48, "added_thermal_resistivity_at_300_K_m_K_per_kW": 33, "conductivity_at_300_K_with_part_of_the_scattering_W_per_m_K": {"the change of mass alone": 28.4, "the change of the bonds alone": 14.8}, "other_conductivities_W_per_m_K": {"at 200 K": {"pure": 47.7, "with_defects": 20.6}, "at 400 K": {"pure": 19.9, "with_defects": 11.6}, "at 600 K": {"pure": 11.9, "with_defects": 8.08}, "with boundaries that limit free paths to 20 nm, at 300 K": {"pure": 3.5, "with_defects": 2.65}, "with boundaries that limit free paths to 100 nm, at 300 K": {"pure": 8.21, "with_defects": 4.86}, "with boundaries that limit free paths to 1000 nm, at 300 K": {"pure": 18.0, "with_defects": 8.66}}, "below_which_half_of_the_heat_is_carried_by_relaxation_times_at_300_K": {"frequency_THz": {"pure": 1.1}, "free_path_nm": {"pure": 470}}, "mean_scattering_rates_of_phonons_at_300_K_per_ns": {"0.5 THz": {"by_the_defects": 0.16, "by_their_mass_alone": 0.00011, "by_their_bonds_alone": 0.16, "in_the_pure_crystal": 2.5}, "1 THz": {"by_the_defects": 5.7, "by_their_mass_alone": 0.0025, "by_their_bonds_alone": 5.6, "in_the_pure_crystal": 4.1}, "1.5 THz": {"by_the_defects": 43, "by_their_mass_alone": 0.036, "by_their_bonds_alone": 43, "in_the_pure_crystal": 23}, "2 THz": {"by_the_defects": 42, "by_their_mass_alone": 0.043, "by_their_bonds_alone": 42, "in_the_pure_crystal": 88}}}, "lowest_resonance": {"frequency_THz": 2.5}, "the_guest's_neighbours": [{"to": "4 In", "distance_Å": 2.98, "stretching_constant_eV_per_Å2": 0.2}], "As's_neighbours_in_the_pure_crystal": [{"to": "4 In", "distance_Å": 2.65, "stretching_constant_eV_per_Å2": 5.3}], "principal_stiffnesses_against_moving_that_atom_alone_eV_per_Å2": {"Br": [2.0, 2.0, 2.0], "As in the pure crystal": [9.8, 9.8, 9.8]}}, "PBEsol": {"mean_conductivity_at_300_K_without_free_carriers_W_per_m_K": {"pure": 21.6, "1e17 per cm³": 21.5, "1e18 per cm³": 21.3, "1e19 per cm³": 19.3, "1e20 per cm³": 12.7, "1e21 per cm³": 5.91}, "defects_per_cm3_that_lower_it_by": {"a tenth": 9.7e+18, "half": 1.7e+20}, "with_1e20_defects_per_cm3": {"fall_at_300_K_percent": 41, "added_thermal_resistivity_at_300_K_m_K_per_kW": 32, "conductivity_at_300_K_with_part_of_the_scattering_W_per_m_K": {"the change of mass alone": 21.5, "the change of the bonds alone": 12.7}, "other_conductivities_W_per_m_K": {"at 200 K": {"pure": 37.1, "with_defects": 18.0}, "at 400 K": {"pure": 14.6, "with_defects": 9.67}, "at 600 K": {"pure": 8.51, "with_defects": 6.47}, "with boundaries that limit free paths to 20 nm, at 300 K": {"pure": 3.21, "with_defects": 2.54}, "with boundaries that limit free paths to 100 nm, at 300 K": {"pure": 7.06, "with_defects": 4.62}, "with boundaries that limit free paths to 1000 nm, at 300 K": {"pure": 14.2, "with_defects": 7.89}}, "below_which_half_of_the_heat_is_carried_by_relaxation_times_at_300_K": {"frequency_THz": {"pure": 1.0}, "free_path_nm": {"pure": 360}}, "mean_scattering_rates_of_phonons_at_300_K_per_ns": {"0.5 THz": {"by_the_defects": 0.2, "by_their_mass_alone": 0.00015, "by_their_bonds_alone": 0.2, "in_the_pure_crystal": 3.2}, "1 THz": {"by_the_defects": 9.7, "by_their_mass_alone": 0.0045, "by_their_bonds_alone": 9.6, "in_the_pure_crystal": 7.5}, "1.5 THz": {"by_the_defects": 44, "by_their_mass_alone": 0.065, "by_their_bonds_alone": 44, "in_the_pure_crystal": 40}, "2 THz": {"by_the_defects": 26, "by_their_mass_alone": 0.039, "by_their_bonds_alone": 27, "in_the_pure_crystal": 110}}}, "lowest_resonance": {"frequency_THz": 2.5}, "the_guest's_neighbours": [{"to": "4 In", "distance_Å": 2.97, "stretching_constant_eV_per_Å2": 0.4}], "As's_neighbours_in_the_pure_crystal": [{"to": "4 In", "distance_Å": 2.65, "stretching_constant_eV_per_Å2": 5.2}], "principal_stiffnesses_against_moving_that_atom_alone_eV_per_Å2": {"Br": [2.0, 2.0, 2.0], "As in the pure crystal": [9.1, 9.1, 9.1]}}}, "agreement": "At 300 K, 1e20 of these defects per cm³ lower the mean conductivity by 45% in r²SCAN, 48% in HSE06 and 41% in PBEsol. So the methods agree closely on the added resistivity, whose largest value is 1.01 times the smallest. Beside that of the As that it replaces, the guest's mean stiffness is 78% lower in r²SCAN, 80% lower in HSE06 and 78% lower in PBEsol. In every method the change of the bonds alone scatters more than that of mass. The lowest resonance is at 2.5 THz in r²SCAN, 2.5 THz in HSE06 and 2.5 THz in PBEsol.", "structure": {"host": {"cell_in_Å": {"r²SCAN": {"a": 6.131}, "HSE06": {"a": 6.109}, "PBEsol": {"a": 6.123}}, "sites_in_r²SCAN": [["In", "4a", 0.0, 0.0, 0.0], ["As", "4c", 0.25, 0.25, 0.25]], "starting_structure": "a measured one from the Crystallography Open Database"}, "the_guest's_place_in_r²SCAN_as_fractions_of_the_cell": [0.25, 0.25, 0.25], "nearby_atoms_in_r²SCAN_in_Å_from_the_guest_with_x_along_a_and_y_in_the_plane_of_a_and_b": [["Br", 0.0, 0.0, 0.0], ["In", -1.73, -1.73, -1.73], ["In", 1.73, 1.73, -1.73], ["In", 1.73, -1.73, 1.73], ["In", -1.73, 1.73, 1.73], ["As", 3.09, 3.09, 0.04], ["As", -3.09, -3.09, 0.04], ["As", -3.09, 0.04, -3.09], ["As", -0.04, 3.09, -3.09], ["As", 3.09, 0.04, 3.09], ["As", -0.04, -3.09, 3.09], ["As", 3.09, -3.09, -0.04], ["As", 0.04, -3.09, -3.09], ["As", 3.09, -0.04, -3.09], ["As", -3.09, 3.09, -0.04], ["As", -3.09, -0.04, 3.09], ["As", 0.04, 3.09, 3.09]]}, "notes": {"on all the methods": ["These values are for this defect alone, spread at random, with no clusters or precipitates. The higher concentrations may be far more than the crystal can dissolve.", "A charged defect comes with free carriers or with other defects that balance its charge, and their own scattering is left out, as is any heat that carriers conduct. For a shallow dopant, the free carriers can scatter more than the dopant does.", "The charge's pull on the ions is included only within the supercell. In 16 tests in r²SCAN, carrying it on to 11 Å by Coulomb's law typically raised the added resistivity by about 10% (from −4 to +21%), so it's probably a little low here, unless other charges screen that pull. The rates at the lowest frequencies typically rose by half, and at most nearly threefold, while some others fell. In 56 more tests it moved the lowest resonance by over 10% in about a tenth, and at most by a factor of two.", "Spin–orbit coupling is left out.", "In r²SCAN, the added resistivity at 1e20 per cm³ changes by 1.9% without the finest mesh of wavevectors, by relaxation times, and by 2.8% if the second neighbours' own force constants come from the strain alone.", "The pure crystal's band gap closes, or nearly so, at Γ in r²SCAN and PBEsol. The supercells' k-points avoid Γ, and have a gap.", "The pure crystal's own force constants and scattering rates were calculated once beforehand, in 125 core-hours, which the runs below leave out.", "VASP prints its BRMIX warning once in a charged cell's first, rough run, since that starts from neutral atoms' density. That one is harmless."], "on r²SCAN": ["Left free, it lost some of the symmetry of r²SCAN's structure in the small supercell, but gained under 1 meV by that. The single k-point lacks that symmetry too and is the likely cause, so it was relaxed again with the symmetry held, and that is the structure used."]}, "run_times": ["r²SCAN relaxation in VASP, 7 runs (64 to 216 atoms): 560 to 1,667 s each on 32 vCPUs (AMD EPYC, Intel Xeon).", "r²SCAN relaxation in VASP (64 atoms): 80 s on 16 vCPUs (AMD EPYC).", "r²SCAN force constants in VASP (64 atoms): 890 s on 16 vCPUs (AMD EPYC).", "the change in the force constants, and the supercell's stability, 4 runs: 1 to 2 s each on 4 vCPUs (AMD EPYC).", "r²SCAN force constants in VASP, 2 runs (216 atoms): 1,285 to 5,492 s each on 32 vCPUs (AMD EPYC, Intel Xeon).", "the T-matrix, and the Boltzmann equation in phono3py, 3 runs: 381 to 443 s each on 16 vCPUs (AMD EPYC).", "the scattering's phase shifts, for any resonances, 3 runs: 96 to 140 s each on 16 vCPUs (AMD EPYC).", "HSE06 relaxation in VASP (64 atoms): 372 s on 16 vCPUs (Intel Xeon).", "HSE06 force constants in VASP (64 atoms): 1,869 s on 16 vCPUs (AMD EPYC).", "PBEsol relaxation in VASP (64 atoms): 102 s on 16 vCPUs (AMD EPYC).", "PBEsol force constants in VASP (64 atoms): 284 s on 16 vCPUs (AMD EPYC)."]}